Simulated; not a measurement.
{"formula": "YInO3", "space_group": "P6_3cm", "property": "relaxed structure and ground state", "method": {"name": "RPBE", "program": "dft", "in_general": "The crystal is relaxed with density functional theory in a plane-wave PAW code, using RPBE, a GGA functional, with spin. DFT starts from a learned potential's guess (PET-MAD or PET-OMat) where that lies near the starting structure, and from the starting structure too where the guess goes far. A few collinear magnetic orders are tried wherever a moment survives, and the relaxation keeps the starting symmetry unless such an order lowers it. All this is at 0 K, for perfectly ordered crystals, without zero-point energy, spin–orbit coupling, a Hubbard U or long-range dispersion forces."}, "structure": {"cell": {"a": 6.402, "c": 12.461}, "sites": [["Y", "2a", 0, 0, 0], ["Y", "4b", "1/3", "2/3", 0.0344], ["In", "6c", 0.3335, 0, 0.2693], ["O", "2a", 0, 0, 0.3026], ["O", "4b", "1/3", "2/3", 0.24], ["O", "6c", 0.3063, 0, 0.0973], ["O", "6c", 0.3623, 0, 0.4392]], "relaxed_in": "RPBE", "starting_structure": "a measured one from the Crystallography Open Database", "before_relaxation": {"space_group": "P6_3cm", "cell": {"a": 6.26, "c": 12.249}, "sites": [["Y", "2a", 0, 0, 0], ["Y", "4b", "1/3", "2/3", 0.0312], ["In", "6c", 0.334, 0, 0.2664], ["O", "2a", 0, 0, 0.2803], ["O", "4b", "1/3", "2/3", 0.2344], ["O", "6c", 0.309, 0, 0.0966], ["O", "6c", 0.3679, 0, 0.4361]]}}, "values": {"volume_Å3_per_atom": 14.74, "density_g_per_cm3": 5.67, "formation_energy_eV_per_atom": -2.402, "band_gap_eV": 2.08, "least_direct_gap_eV": 2.24, "magnetic_order": "none"}, "measured": ["Measured at an unlisted temperature: a = 6.260 Å and c = 12.249 Å (Pistorius and Kruger, Journal of Inorganic and Nuclear Chemistry 38, 1471, 1976; COD 4031663). The relaxed volume is 6.4% larger. In the measured cell, the relaxed fractional coordinates put every atom within 0.23 Å of its measured place."], "notes_on_the_results": {"notes": ["Relaxed YInO₃: space group P6_3cm, 30 atoms in the primitive cell, 14.74 Å³ per atom, 5.67 g/cm³", "Neighbours: Y1 and Y2 have 7 O at 2.31 to 2.56 Å. In has 5 O at 2.13 to 2.18 Å [InO₅ trigonal bipyramid]. O1 and O2 have 3 In at 2.16 to 2.18 Å and 1 Y at 2.46 to 2.56 Å. O3 and O4 have 1 In at 2.13 to 2.15 Å and 3 Y at 2.31 to 2.44 Å. The shortest Y–In distance is 3.58 Å, In–In 3.70 Å and Y–Y 3.70 Å.", "DFT ends in this structure both from the starting structure and from a learned potential's guess.", "Formation energy: −2.402 eV per atom, from hcp Y (space group P6_3/mmc), tetragonal In (space group I4/mmm) and O₂ molecules.", "Magnetism: no moments survive from a start with parallel spins.", "Band gap (RPBE): 2.08 eV, indirect, from a point near k = (0.38, 0, 0) to Γ. The least direct gap is 2.24 eV, at Γ. Here k is in the reciprocal axes of the conventional cell."]}, "run_times": {"this_calculation": ["RPBE single point, 3 runs (30 atoms): from 26 s (108 k-points) to 31 s (32 k-points, spin-polarised) on 4 vCPUs, summing to 88 s.", "RPBE relaxation, 2 runs (30 atoms, 32 k-points): 38 s (6 steps) and 40 s (5 steps) on 4 vCPUs (AMD EPYC).", "RPBE single point with band energies (30 atoms, 32 k-points, bands at 40 k-points): 11 s on 16 vCPUs (AMD EPYC).", "RPBE single point with band energies (30 atoms, 32 k-points, bands at 13 k-points): 16 s on 4 vCPUs (AMD EPYC).", "Together these used 15 vCPU-minutes."]}}